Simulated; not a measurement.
{"formula": "MgAl2O4", "space_group": "R3m", "property": "band gap", "method": {"name": "HSE06, without phonons or spin–orbit coupling, but for the values that name the coupling", "program": "dft"}, "values": {"band_gap_eV": 6.36, "gap_type": "direct", "valence_top_at": "Γ", "conduction_bottom_at": "Γ", "least_direct_gap_eV": 6.36, "band_gap_with_spin_orbit_eV": 6.35}, "structure": {"cell": {"a": 5.708, "c": 56.065}, "sites": [["Mg", "3a", 0, 0, 0], ["Mg", "3a", 0, 0, 0.0602], ["Mg", "3a", 0, 0, 0.1548], ["Mg", "3a", 0, 0, 0.2488], ["Mg", "3a", 0, 0, 0.3111], ["Mg", "3a", 0, 0, 0.4042], ["Mg", "3a", 0, 0, 0.5617], ["Mg", "3a", 0, 0, 0.8105], ["Al", "3a", 0, 0, 0.4993], ["Al", "3a", 0, 0, 0.6555], ["Al", "3a", 0, 0, 0.7501], ["Al", "3a", 0, 0, 0.9058], ["Al", "9b", 0.1622, 0.8378, 0.1135], ["Al", "9b", 0.1639, 0.8361, 0.3633], ["Al", "9b", 0.1642, 0.8358, 0.8638], ["Al", "9b", 0.1664, 0.8336, 0.6139], ["O", "3a", 0, 0, 0.0952], ["O", "3a", 0, 0, 0.2133], ["O", "3a", 0, 0, 0.3451], ["O", "3a", 0, 0, 0.4665], ["O", "3a", 0, 0, 0.5961], ["O", "3a", 0, 0, 0.7175], ["O", "3a", 0, 0, 0.846], ["O", "3a", 0, 0, 0.9646], ["O", "9b", 0.1459, 0.8541, 0.6772], ["O", "9b", 0.1489, 0.8511, 0.9272], ["O", "9b", 0.1599, 0.8401, 0.428], ["O", "9b", 0.1635, 0.8365, 0.178], ["O", "9b", 0.1794, 0.8206, 0.0478], ["O", "9b", 0.1805, 0.8195, 0.7985], ["O", "9b", 0.1848, 0.8152, 0.2998], ["O", "9b", 0.1856, 0.8144, 0.5502]], "relaxed_in": "r²SCAN", "starting_structure": "a calculated one from the Materials Project"}, "ground_state": {"method": "r²SCAN", "program": "dft", "energy_above_hull_meV_per_atom": 19, "band_gap_eV": 5.36, "magnetic_order": "none"}, "notes_on_the_results": {"notes": ["The gap with spin–orbit coupling is HSE06's, less the 0.01 eV that the coupling takes from the gap in r²SCAN on this structure.", "The remaining notes are on the crystal's structure and ground state.", "The crystal lies 19 meV per atom above another structure of this formula, a measured one (COD 9005807) in space group Fd-3m."], "on_the_method": {"known_error": "In our tests on 19 crystals other than halides to which it gave over 6 eV, HSE06 missed the measured gap, mostly an edge of absorption, by 0.65 eV on average, and was usually too narrow."}}, "run_times": {"this_property": ["HSE06 single point with band energies (56 atoms, 16 k-points, bands at 3 k-points): 90 s on 16 vCPUs (Intel Xeon).", "r²SCAN+SOC single point with band energies (56 atoms, 16 k-points, with a search for the band edges over many further k-points): 2.4 min on 16 vCPUs (AMD EPYC).", "Together these used 62 vCPU-minutes.", "Of these, the runs added for a study of the band edges with spin–orbit coupling (methods run: r²SCAN+SOC) used 38 vCPU-minutes.", "A calculation may also rest on runs that weren't added for it."]}}